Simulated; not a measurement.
{"formula": "Ag2Sc2TiS6", "space_group": "P-31m", "property": "lattice thermal conductivity", "of": {"temperature_K": 300}, "method": {"name": "the phonons' Boltzmann equation with three-phonon, four-phonon and isotope scattering, and wave-like tunnelling between branches, on forces from r²SCAN", "program": "The DFT code, phono3py 4.13 and FourPhonon 1.3, with our own scripts for the force constants", "known_error": "In our test of r²SCAN near 300 K on 7 crystals with such strongly damped phonons, it was typically a factor of 1.4 from the measured value, and mostly too low."}, "notes": ["The crystal is taken as perfectly ordered, and any mixing of its elements on one kind of site, as in a solid solution, would usually lower the conductivity, and greatly if their masses differ widely.", "The conductivity is a mean over directions, for the perfect lattice as it is at 0 K, whether or not that survives to this temperature.", "The force constants were fitted to the forces in 92 randomly displaced supercells, with Born charges found by perturbation theory with r²SCAN.", "The strongest bonds set the cubic forces' share, which says little of a loosely held atom.", "The carriers' medians are weighted by the heat that each mode carries, and that of the free path needn't be the product of the other two. These medians follow whichever modes still carry the heat, so more scattering can raise them.", "The carriers' speed along a direction is only its part that way, and the figures that name no direction are of the mean.", "Branches are counted from the lowest at each wavevector.", "The phonons' mesh has 729 wavevectors, and a listed mode's share of the heat is that of all its equivalent wavevectors together. The modes nearest Γ also stand for the longer waves that the mesh misses, so their shares, and those of the lowest frequencies, depend on the mesh. The four-phonon rates are sampled at random, so the lifetime and share of a mode that is scattered mostly that way can be far off.", "Tunnelling between branches is in the conductivity, and is left out of the shares of the heat and of the medians.", "Wavevectors q are in the reciprocal axes of the conventional cell.", "The remaining notes are on the crystal's structure and ground state.", "r²SCAN puts Cu's and Ag's filled d levels too high, so such a compound's gap is typically 0.6 to 1.1 eV too narrow, and can close."], "caution": "Some of these results are doubtful; see the notes after them.", "values": {"conductivity_W_per_m_K": 1.1, "conductivity_by_axis_W_per_m_K": {"a": 1.4, "b": 1.4, "c": 0.52}, "isotopically_pure_conductivity_W_per_m_K": 1.1, "conductivity_in_100_nm_grains_W_per_m_K": 1.1, "conductivity_by_axis_within_one_100_nm_grain_W_per_m_K": {"a": 1.3, "b": 1.3, "c": 0.5}, "frequency_below_which_heat_is_carried_in_100_nm_grains_cm-1": {"50%": 147, "90%": 302}, "percent_of_heat_by_the_lowest_three_branches_in_100_nm_grains": 14, "lattice_thermal_diffusivity_mm2_per_s": 0.57, "isochoric_heat_capacity_MJ_per_m3_K": 1.93, "heat_carriers": {"median_free_path_nm": 1.8, "median_speed_km_per_s": 2.4, "median_lifetime_ps": 0.7, "percent_of_heat_capacity_that_carries_half_the_heat": 5.5}, "heat_carriers_along_the_best_direction": {"median_speed_km_per_s": 2.0, "median_lifetime_ps": 0.69, "percent_of_heat_capacity_that_carries_half_the_heat": 3.4}, "heat_carriers_along_the_worst_direction": {"median_speed_km_per_s": 1.9, "median_lifetime_ps": 0.81, "percent_of_heat_capacity_that_carries_half_the_heat": 0.92}, "frequency_below_which_heat_is_carried_cm-1": {"50%": 143, "90%": 301}, "percent_of_heat_by_frequency_cm-1": {"0 to 50": 17, "50 to 100": 16, "100 to 150": 19, "150 to 200": 23, "200 to 250": 6, "250 to 300": 9, "300 to 350": 9, "over 350": 1}, "percent_of_heat_by_branch": {"1": 5, "2": 8, "3": 3, "4": 1, "5": 5, "6": 3, "7 to 33": 75}, "modes_that_carry_the_most_heat": [{"branch": 2, "at": "q = (1/9, 0, 0)", "equivalent_wavevectors": 6, "frequency_cm-1": 20, "speed_km_per_s": 2.3, "lifetime_ps": 16, "percent_of_heat": 3.5}, {"branch": 2, "at": "q = (1/9, 0, 1/9)", "equivalent_wavevectors": 12, "frequency_cm-1": 24, "speed_km_per_s": 2.4, "lifetime_ps": 6.8, "percent_of_heat": 2.6}, {"branch": 1, "at": "q = (1/9, 0, 1/9)", "equivalent_wavevectors": 12, "frequency_cm-1": 21, "speed_km_per_s": 2.3, "lifetime_ps": 7.1, "percent_of_heat": 2.5}, {"branch": 3, "at": "q = (0, 0, 1/9)", "equivalent_wavevectors": 2, "frequency_cm-1": 28, "speed_km_per_s": 4.7, "lifetime_ps": 4.5, "percent_of_heat": 1.2}, {"branch": 10, "at": "q = (1/3, 0, 1/9)", "equivalent_wavevectors": 12, "frequency_cm-1": 132, "speed_km_per_s": 4.8, "lifetime_ps": 1.0, "percent_of_heat": 1.1}, {"branch": 10, "at": "q = (2/9, 1/9, 2/9)", "equivalent_wavevectors": 12, "frequency_cm-1": 125, "speed_km_per_s": 4.2, "lifetime_ps": 1.1, "percent_of_heat": 0.9}, {"branch": 10, "at": "q = (2/9, 1/9, 1/3)", "equivalent_wavevectors": 12, "frequency_cm-1": 126, "speed_km_per_s": 4.3, "lifetime_ps": 0.87, "percent_of_heat": 0.8}, {"branch": 27, "at": "q = (1/9, 0, 1/9)", "equivalent_wavevectors": 12, "frequency_cm-1": 288, "speed_km_per_s": 4.7, "lifetime_ps": 0.82, "percent_of_heat": 0.8}], "heat_capacity_weighted_anharmonic_linewidth_percent_of_frequency": 7.8, "that_linewidth_without_four_phonon_scattering_percent": 5.1, "cubic_forces_at_classical_thermal_displacements_percent_of_harmonic": 20, "four_phonon_percent_of_heat_carrying_phonons_scattering": 23, "tunnelling_percent_of_conductivity": 34}, "structure": {"cell": {"a": 6.267, "c": 6.348}, "sites": [["Ag", "2c", "1/3", "2/3", 0], ["Sc", "2d", "1/3", "2/3", 0.5], ["Ti", "1b", 0, 0, 0.5], ["S", "6k", 0.3187, 0, 0.2746]], "relaxed_in": "r²SCAN", "starting_structure": "a calculated one from the Alexandria database"}, "ground_state": {"method": "r²SCAN", "program": "dft", "energy_above_hull_meV_per_atom": 18, "magnetic_order": "none"}, "notes_on_the_results": {"notes": ["The conductivity would be 27% higher without four-phonon scattering, and unchanged in the relaxation-time approximation.", "Our own correction for the longest sound waves, which phono3py's mesh samples poorly, gives 3% of the conductivity.", "The grains' walls are taken to scatter every phonon. The conductivity in grains includes 0.37 W/(m K) of tunnelling, which was calculated again with the walls' scattering added to the modes' widths. The values by axis within one grain include tunnelling.", "Tunnelling isn't calculated again for the mean values without four-phonon scattering and with one isotope of each element, but is held at 0.37 W/(m K).", "By the fitted force constants, the lowest optical mode at Γ is 48 cm⁻¹, moving the atoms mostly perpendicular to c, with 60% of its kinetic energy on Ag, 21% on S and 15% on Sc; and the lowest mode of the waves that double the cell, at A, is 29 cm⁻¹, moving the atoms mostly perpendicular to c, with 40% of its kinetic energy on S, 25% on Ag, 21% on Sc and 14% on Ti. Under 40 cm⁻¹ the fit can be off by tens of cm⁻¹, and can hide a weak instability. A mode can be low because its atoms are heavy, so these shares needn't show which atom is held most loosely.", "At 300 K its phonons are strongly damped. Heat then also shifts their frequencies, which is left out, and can change the value by a third or more.", "A separate calculation of its harmonic spectrum, by frozen waves, found no imaginary mode at its own wavevectors."]}, "run_times": {"this_property": ["Drawing of randomly displaced supercells: 1 s on 4 vCPUs (AMD EPYC).", "r²SCAN single point, 66 runs: from 8 s (55 atoms, 2×2×2 k-mesh) to 27 s (55 atoms, 18 k-points) on 16 vCPUs, summing to 14 min.", "r²SCAN single point, 30 runs: from 19 s (33 atoms, 2×2×2 k-mesh) to 30 s (33 atoms, 12 k-points) on 4 vCPUs (AMD EPYC), summing to 11 min.", "r²SCAN DFPT permittivity and Born charges with their ground state (11 atoms, 5×5×5 k-mesh, further k-points of its own for the field's response): 27 s on 16 vCPUs (AMD EPYC).", "phono3py and FourPhonon, phonon Boltzmann transport with three-phonon scattering and randomly sampled four-phonon processes, after a fit of force constants to given forces (11 atoms, 729 three-phonon q-points): 3.9 min on 16 vCPUs (AMD EPYC).", "Together these used 5.7 vCPU-hours."]}}